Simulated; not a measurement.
{"title": "Selective deposition: MoOF₄ [tetrafluorooxomolybdenum] on a layer of the inhibitor SiMe₂(NMe₂)₂ [bis(dimethylamino)dimethylsilane] on bare Mo(110)", "layer": {"each_molecule_binds_by": "SiMe₂(NMe₂)₂ → SiC₆H₁₇N₂* + ½ H₂", "molecules_in_the_full_cell": 3, "molecules_per_nm2": 2.0, "note": "The layer is taken as given here, whether or not it would form and last at a process's temperature."}, "notation": "A star marks what is bound to the surface, and an inhibitor's group is written as its formula in square brackets.", "series": [{"series": "Selective deposition: MoOF₄ [tetrafluorooxomolybdenum] on a layer of SiMe₂(NMe₂)₂ [bis(dimethylamino)dimethylsilane] on each surface", "what_changes": "the surface"}, {"series": "Selective deposition: each precursor on a layer of SiMe₂(NMe₂)₂ [bis(dimethylamino)dimethylsilane] on bare Mo(110)", "what_changes": "the precursor"}, {"series": "Selective deposition: MoOF₄ [tetrafluorooxomolybdenum] on a layer of each inhibitor on bare Mo(110)", "what_changes": "the inhibitor"}], "method": {"slab": "The slab was cut from the bulk crystal, with 4 atomic layers. The lowest 2 are held at the bulk's places. Its pattern was then repeated in a wider cell. Learned potentials proposed the layer's packing. For this record DFT relaxed all but the 44 held atoms of the slab's 166 (Mo₈₈Si₃C₁₈H₅₁N₆), in a periodic cell of 12.96 by 13.34 Å at 117° (1.54 nm²) that is 27.5 Å high. Those atoms and that height are the full layer's.", "dft": "Plane-wave PAW DFT, with a cutoff of 570 eV (around which the plane waves fade out), a 2×2 mesh of k-points shifted from Γ by 0.5 and 0.5 of a step, Gaussian smearing of 0.2 eV and a dipole correction. Each gas is one molecule in a box, at the same cutoff. Structures were converged on r²SCAN+rVV10's own forces, to 0.05 eV/Å, or at worst 0.1, unless a doubt says otherwise, by our optimiser, in which a learned potential only chooses the next point. Each energy is then a single point with a search for lower electronic states, magnetic ones included. The values in optB88-vdW and rev-vdW-DF2 are such single points on r²SCAN+rVV10's structures, and not those methods' own minima or saddles.", "search": "The structures were proposed by the potential PET-MAD (PET-MAD-S 1.6, learned from r²SCAN without spin), with D3(BJ) added. For binding, the whole precursor was dropped on the layer from up to 32 starts, and the lowest were briefly annealed with the layer. A reaction's own start counts as bound too, unless the potential's way in to it has a hump that would hinder it. A lower start behind such a hump is noted, or listed as a reaction if it binds by over 1.8 eV. Each search's energies count from the lowest, in DFT, of a few forms of the layer alone, among them any lower one that it had itself made. These reactions were searched, unless a note says otherwise: the sort that is fastest on the clean face and up to two others, at the roomiest places that the layer leaves, and the likeliest of a few sorts of attack on the inhibitor. For each, the precursor was lowered into the layer from up to 32 starts, held with its bonds half made, and annealed. The lowest structures were climbed to saddles, or scanned along those bonds. Where the top was low, the precursor was also drawn back out by stages, to look for a higher point on its way in. DFT then converged the best path's top and its products, but didn't follow the path between them. A saddle has a negative curvature in DFT along the reacting bonds, and may have soft unstable motions besides. Where none was reached, the top is a structure that springs held, without the springs' energy, which can lie above or below the true saddle. Where the way in has a top too, the values are for the one whose free energy at 500 K is estimated to be higher, and each rate takes whichever is higher by its own method and temperature. A second learned potential also annealed some of the best structures, and its structure is used where DFT found that clearly lower. A lower pose or path, or another reaction altogether, may exist.", "states": "All of these are r²SCAN+rVV10's, unless a key names another method. An atom's number is its place in the cell, and a bonded neighbour is any atom within about 1.3 times the sum of the covalent radii, which at a saddle can be a mere contact. Energies count from the surface before the step, with any arriving gas far away. Atoms' moments are Hirshfeld's. The dipole is the whole cell's, and is positive where its positive end is on top. The room above a site is the mean distance to the inhibitors' nearest heavy atom from points 1.5, 3 and 4.5 Å above it, each counted up to 6 Å. Positions are those of the precursor and the atoms that hold it, with the vacuum along +z.", "rates": "Rates are by transition-state theory, from each named method's energies on r²SCAN+rVV10's structures, with a value for each temperature. The spread is the range of the methods' logarithms. rev-vdW-DF2 and optB88-vdW are close kin, so their agreement shows little. Gases are ideal, with their translation, rigid rotation, symmetry number and spin. Vibrations from the clean face are r²SCAN+rVV10's harmonic ones for the same sort of state without the inhibitor, so they leave out any entropy that crowding takes. Estimated vibrations come from a rule of ours, which turns a gas's rigid motions into soft vibrations and is fitted to calculated ones, so their prefactors are only typical ones. On 919 calculated states, most of them outside that fit, it misses the free energy's thermal part by 12% on average (about 13-fold in a rate at 280 °C), and by far more with bulky ligands, so it's shifted to match a like calculated state where there is one. Every site is taken to cover 0.2 nm², to match the calculated one, to ignore its neighbours and to trap each molecule that strikes it while it's empty. Desorption follows from that by detailed balance. “At once” marks a constant over kT/h, about 10¹³ s⁻¹, where this theory fails and no spread is given. A reaction's rate is how fast an unreacted site is converted for good, if that were its only reaction. A product can fall back until its by-product leaves, or until a further step uses it up, which is assumed to take a second. Only the time that a site spends unreacted is counted, so a rate can exceed that step's. The rate includes the wait for a molecule, so it can't exceed the collisions, and methods that all reach that limit may still differ on the barrier. Tunnelling, other conformers and a weakly bound molecule's free gliding are left out, so the spread isn't the whole error. These are single steps on an ideal face, and not rates of growth."}, "known_errors": ["This method's transition states missed our check against measurements: r²SCAN+rVV10 put 18 of 19, mostly of small molecules on silicon and metals, lower against the gas than experiments do, and was off by 0.38 eV on average (76% of their mean size, or 3.7 decades in a rate at 250 °C), and rev-vdW-DF2 by 0.30 eV (59%). A second check judged r²SCAN+rVV10's mean errors by pass marks that we fixed beforehand. Its measurements are mostly of small molecules, and its desorptions mostly of weakly bound ones, near 200 K. The 55 free-energy barriers to desorption from metals were 22% off, mostly too high, which passes, but is no better than guessing one value for all (rev-vdW-DF2 was 30% off, mostly too low, and misses). Without Au and Ag r²SCAN+rVV10's error is 32%, which would miss. The 31 on bare oxides and graphite were 18% off, which passes (rev-vdW-DF2 was 29% off, and misses). The 20 prefactors of desorption were 1.5 decades off, mostly too high, which only just passes, but is no better than guessing one value for all. The 16 free-energy barriers to a first reaction on metals were 26% off, mostly too low, which misses (rev-vdW-DF2 was 26% off, mostly too low, and misses). The 14 free-energy barriers to a layer's decomposition on metals were 51% off, mostly too high, which misses, and is no better than guessing one value for all (rev-vdW-DF2 was 50% off, and misses). The worst was four times too high, in a perfect layer that left its fragments no free site, and 3 more layers gave no value. The 10 chances that a precursor reacts at a collision were 4.2 decades off, too high in 8, which misses, and is no better than guessing one value for all (rev-vdW-DF2 was 4.0 decades off, too high in 8, and misses). About half of those references are our estimates from the dose that saturates a face, whereas the calculation is for its best site. The 12 chances that H₂ or CH₄ reacts at a collision with a metal were 1.6 decades off, too high in 12, which passes (rev-vdW-DF2 was 1.0 decades off, too high in 10, and passes). The 43 full layers' densities were 27% off, which misses. On metals the outcome was right for 42 of 43 molecules that react on heating, and 18 of 27 that leave whole, which misses. Another 5 of its slowest cases hadn't ended. No rate was checked for a precursor of Mo, Ru or Hf, on a native oxide, or for any precursor on a layer.", "The layer is one packing in a small periodic cell, on an ideal slab, and a missing molecule repeats in every cell. A real layer has a range of gaps, and boundaries and dirt, and can spread aside to make room. A co-reactant can also change it, as by hydrolysing a silane's remaining ligands. So these numbers don't say whether a real film grows. No barrier in a layer has been checked against a measurement.", "Forty cases on layers were searched again, from another seed and with twice the effort. In r²SCAN+rVV10, 76 bound states moved by 0.06 eV on average (5% of the binding), and three were lower by 0.2 to 0.9 eV. 126 reactions' tops moved by 0.15 eV (13% of their mean distance from the gas's level): 12 were lower by 0.2 to 1.3 eV, and 14 higher by 0.2 to 1.0. So the fastest rate at 250 °C moved over a hundredfold on 17 of 75 faces. Both searches share their potentials and their rules for sites, and can miss the same path.", "Outside the rates, energies are electronic ones, extrapolated to no smearing, with no zero-point, thermal or entropy terms and no spin–orbit coupling. They hold for this slab and coverage, and the slab's size wasn't varied for this case.", "These are calculated steps on ideal slabs, and no forecast of whether or where a film grows, even where the methods agree. A rule that we built on such steps called 22 of 50 published cases of selective deposition rightly (44%), where always saying “no selectivity” gets 25."], "on_the_full_layer": {"the_layer_alone": {"room_above_the_roomiest_site_Å": 2.1, "work_function_eV": 2.4, "dipole_e_Å": 2.09}, "binding": {"doubts": ["Some of these results are doubtful; see the notes after them."], "value": {"quantity": "adsorption energy of the whole precursor, which is negative where it binds", "eV": {"r²SCAN+rVV10": -4.01, "optB88-vdW": -3.56, "rev-vdW-DF2": -3.33}, "agreement": "The slab's 3 methods with dispersion agree on the sign, and span 0.68 eV, or 17% of r²SCAN+rVV10's value."}, "held_by": "bonding of its Mo to the face's Mo, bonding of its O to the face's Mo and bonding of its F to the face's Mo", "shortest_distances_Å": {"its Mo to the face's Mo": 2.63}, "height_of_its_Mo_above_the_undisturbed_layer's_highest_heavy_atom_Å": -3.2, "bader_charge_of_the_bound_molecule_e": -2.42, "notes": ["In rev-vdW-DF2 the atoms' moments differ much from r²SCAN+rVV10's in the bound precursor."], "notes_on_the_results": {"doubts": ["The search moved inhibitors by up to 2.4 Å across the face, and the energies include that. No barrier to those moves was calculated, so the layer may block more than this shows."]}}, "reactions": [{"sort": "scission of its Mo–F bond", "equation": "MoOF₄ → MoOF₃* + F*", "outcome": "DFT converged a saddle, which in the learned potential leads from the whole precursor to the products.", "doubts": ["Some of these results are doubtful; see the notes after them."], "values": [{"quantity": "energy of the saddle, from the layer and the gas apart", "eV": {"r²SCAN+rVV10": -3.69, "optB88-vdW": -3.32, "rev-vdW-DF2": -3.07}, "agreement": "The slab's 3 methods with dispersion agree on the sign, and span 0.62 eV, or 17% of r²SCAN+rVV10's value."}, {"quantity": "barrier, from the bound precursor to the saddle", "eV": {"r²SCAN+rVV10": 0.32, "optB88-vdW": 0.24, "rev-vdW-DF2": 0.26}, "agreement": "The slab's 3 methods with dispersion span 0.08 eV, or 25% of r²SCAN+rVV10's value."}, {"quantity": "reaction energy with all the products on the surface, from the layer and the gas apart", "eV": {"r²SCAN+rVV10": -4.15, "optB88-vdW": -3.75, "rev-vdW-DF2": -3.52}, "agreement": "The slab's 3 methods with dispersion agree on the sign, and span 0.63 eV, or 15% of r²SCAN+rVV10's value."}], "notes": ["In optB88-vdW the atoms' moments differ much from r²SCAN+rVV10's in the reaction's top.", "In rev-vdW-DF2 the atoms' moments differ much from r²SCAN+rVV10's in the reaction's top."], "states": [{"state": "the reaction's top", "energy_eV": -3.69, "lengths_Å": {"Mo167–F170": 2.61, "Mo167–Mo81": 2.8, "F170–Mo86": 2.08}, "height_of_its_Mo_above_the_undisturbed_layer's_highest_heavy_atom_Å": -3.1, "bonded_neighbours_Å": {"Mo81": "F169 2.15, 11 Mo at 2.64 to 3.24", "Mo86": "F170 2.08, O168 2.19, 11 Mo at 2.71 to 3.23", "Mo167": "F172 1.94, F169 2.03, F171 2.12, O168 2.08, Mo85 2.47, Mo81 2.80, Mo86 2.83, Mo80 2.95", "F170": "Mo86 2.08"}, "bader_charges_e": {"Mo81": 0.26, "Mo86": 0.57, "Mo167": 1.48, "F170": -0.75}, "moments_muB": {"cell": 0.62, "Mo81": -0.02, "Mo86": -0.04, "Mo167": 0.71, "F170": 0.02}, "work_function_eV": 3.15, "dipole_e_Å": 1.44}, {"state": "the products on the surface", "energy_eV": -4.15, "lengths_Å": {"Mo167–F170": 3.62, "Mo167–Mo81": 2.79, "F170–Mo86": 2.15}, "height_of_its_Mo_above_the_undisturbed_layer's_highest_heavy_atom_Å": -3.2, "bonded_neighbours_Å": {"Mo81": "F169 2.16, 11 Mo at 2.64 to 3.22", "Mo86": "O168 2.14, F170 2.15, 11 Mo at 2.70 to 3.19", "Mo167": "F172 1.94, F169 2.05, F171 2.12, O168 2.08, Mo85 2.41, Mo81 2.79, Mo80 2.84, Mo86 2.92", "F170": "Mo86 2.15, Mo87 2.18"}, "bader_charges_e": {"Mo81": 0.28, "Mo86": 0.53, "Mo167": 1.33, "F170": -0.76}, "work_function_eV": 3.1, "dipole_e_Å": 1.48}], "positions_Å": {"the reaction's top": "Mo80 3.03 3.18 12.75; Mo81 2.73 0.49 12.61; Mo85 0.41 2.76 12.54; Mo86 0.03 -0.03 12.81; Mo88 -2.29 2.08 12.67; Mo167 1.26 1.76 14.64; O168 -0.71 1.69 13.95; F169 2.75 0.39 14.76; F170 0.12 -0.58 14.82; F171 3.01 2.90 14.90; F172 0.45 2.58 16.20"}, "notes_on_the_results": {"doubts": ["The search moved inhibitors by up to 2.6 Å across the face, and the energies include that. No barrier to those moves was calculated, so the layer may block more than this shows."]}}], "not_searched": ["No further reaction was searched, since in the learned potential the precursor reacts freely with the face itself."], "note_on_the_rates": "The bound precursor hardly leaves at these temperatures, so its metal is taken up however slowly it then reacts.", "rates": {"celsius": [250, 400, 550], "gas_pressure_Pa": 10, "log10_collisions_with_a_site_per_second": [4.2, 4.2, 4.1], "the_whole_molecule": {"vibrations": "estimated", "entropy_of_adsorption_J_per_mol_K_at_400_C_and_1_bar": -177, "desorption": {"log10_prefactor_per_second_at_400_C": 17.2, "arrhenius_activation_energy_eV_at_400_C": {"r²SCAN+rVV10": 3.9, "rev-vdW-DF2": 3.22, "optB88-vdW": 3.45}, "log10_rate_constant_per_second": {"r²SCAN+rVV10": [-20.4, -12.0, -6.7], "rev-vdW-DF2": [-13.9, -6.9, -2.5], "optB88-vdW": [-16.1, -8.6, -3.9], "spread": [6.5, 5.1, 4.2]}}, "log10_share_of_sites_taken_if_it_did_not_react": {"r²SCAN+rVV10": [0.0, 0.0, 0.0], "rev-vdW-DF2": [0.0, 0.0, 0.0], "optB88-vdW": [0.0, 0.0, 0.0], "spread": [0.0, 0.0, 0.0]}}, "reactions": [{"equation": "MoOF₄ → MoOF₃* + F*", "note": "By r²SCAN+rVV10 at 250 °C its product mostly falls back, so its rate rests on the assumed further step, and would be higher if that is quicker.", "vibrations": "from the clean face and estimated", "over_its_transition_state_from_the_bound_molecule": {"log10_prefactor_per_second_at_400_C": 13.2, "arrhenius_activation_energy_eV_at_400_C": {"r²SCAN+rVV10": 0.38, "rev-vdW-DF2": 0.32, "optB88-vdW": 0.3}, "log10_rate_constant_per_second": {"r²SCAN+rVV10": [9.6, 10.4, 10.9], "rev-vdW-DF2": [10.2, 10.9, 11.3], "optB88-vdW": [10.4, 11.0, 11.4], "spread": [0.8, 0.6, 0.5]}}, "log10_reverse_rate_constant_per_second": {"r²SCAN+rVV10": [8.3, 9.4, 10.1], "rev-vdW-DF2": [8.4, 9.5, 10.2], "optB88-vdW": [8.5, 9.6, 10.3], "spread": [0.2, 0.2, 0.2]}, "log10_rate_of_first_reaching_its_product_per_site_per_second": {"r²SCAN+rVV10": [4.2, 4.2, 4.1], "rev-vdW-DF2": [4.2, 4.2, 4.1], "optB88-vdW": [4.2, 4.2, 4.1], "spread": [0.0, 0.0, 0.0]}, "log10_rate_per_site_per_second": {"r²SCAN+rVV10": [1.3, 1.0, 0.8], "rev-vdW-DF2": [1.7, 1.4, 1.1], "optB88-vdW": [1.8, 1.4, 1.2], "spread": [0.5, 0.4, 0.4]}}]}}, "on_the_layer_with_one_molecule_missing": {"the_layer_alone": {"room_above_the_roomiest_site_Å": 4.3, "work_function_eV": 2.73, "dipole_e_Å": 1.81}, "binding": {"value": {"quantity": "adsorption energy of the whole precursor, which is negative where it binds", "eV": {"r²SCAN+rVV10": -4.54, "optB88-vdW": -4.06, "rev-vdW-DF2": -3.88}, "agreement": "The slab's 3 methods with dispersion agree on the sign, and span 0.66 eV, or 15% of r²SCAN+rVV10's value."}, "held_by": "bonding of its Mo to the face's Mo, bonding of its O to the face's Mo and bonding of its F to the face's Mo", "shortest_distances_Å": {"its Mo to the face's Mo": 2.6}, "height_of_its_Mo_above_the_undisturbed_layer's_highest_heavy_atom_Å": -2.7, "bader_charge_of_the_bound_molecule_e": -2.41}, "reactions": [{"sort": "scission of its Mo–F bond", "equation": "MoOF₄ → MoOF₃* + F*", "outcome": "DFT converged a saddle, which in the learned potential leads from the whole precursor to the products. On the way in between the inhibitors, the potential found no hump that lay above both its own top of the reaction and a level 1.1 eV under the gas.", "values": [{"quantity": "energy of the saddle, from the layer and the gas apart", "eV": {"r²SCAN+rVV10": -4.38, "optB88-vdW": -3.98, "rev-vdW-DF2": -3.81}, "agreement": "The slab's 3 methods with dispersion agree on the sign, and span 0.57 eV, or 13% of r²SCAN+rVV10's value."}, {"quantity": "barrier, from the bound precursor to the saddle", "eV": {"r²SCAN+rVV10": 0.16, "optB88-vdW": 0.08, "rev-vdW-DF2": 0.07}, "agreement": "The slab's 3 methods with dispersion span 0.09 eV, or 56% of r²SCAN+rVV10's value."}, {"quantity": "reaction energy with all the products on the surface, from the layer and the gas apart", "eV": {"r²SCAN+rVV10": -4.71, "optB88-vdW": -4.35, "rev-vdW-DF2": -4.15}, "agreement": "The slab's 3 methods with dispersion agree on the sign, and span 0.56 eV, or 12% of r²SCAN+rVV10's value."}], "states": [{"state": "the reaction's top", "energy_eV": -4.38, "lengths_Å": {"Mo141–F144": 2.28, "Mo141–Mo70": 2.5, "F144–Mo70": 2.16}, "height_of_its_Mo_above_the_undisturbed_layer's_highest_heavy_atom_Å": -2.8, "bonded_neighbours_Å": {"Mo70": "F144 2.16, 11 Mo at 2.50 to 3.29", "Mo141": "F146 1.94, F143 2.08, F145 2.09, F144 2.28, O142 2.14, Mo70 2.50, Mo75 2.62, Mo67 2.76, Mo80 3.03", "F144": "Mo70 2.16, Mo141 2.28"}, "bader_charges_e": {"Mo70": 0.27, "Mo141": 1.49, "F144": -0.75}, "work_function_eV": 3.33, "dipole_e_Å": 1.28}, {"state": "the products on the surface", "energy_eV": -4.71, "lengths_Å": {"Mo141–F144": 3.32, "Mo141–Mo70": 2.45, "F144–Mo70": 2.3}, "height_of_its_Mo_above_the_undisturbed_layer's_highest_heavy_atom_Å": -2.7, "bonded_neighbours_Å": {"Mo70": "F144 2.30, 11 Mo at 2.45 to 3.17", "Mo141": "F146 1.90, F143 1.96, F145 2.13, O142 2.13, Mo70 2.45, Mo75 2.74, Mo67 2.92, Mo80 3.12", "F144": "Mo74 2.12, Mo73 2.24, Mo70 2.30"}, "bader_charges_e": {"Mo70": 0.23, "Mo141": 1.39, "F144": -0.75}, "work_function_eV": 3.25, "dipole_e_Å": 1.36}], "positions_Å": {"the reaction's top": "Mo67 6.06 6.51 12.75; Mo70 3.34 6.00 12.65; Mo75 5.68 3.69 12.55; Mo80 3.06 3.16 12.71; Mo84 8.35 4.41 12.67; Mo141 4.61 4.99 14.55; O142 6.66 4.84 13.94; F143 5.54 6.82 14.87; F144 2.44 5.71 14.59; F145 3.37 3.33 14.76; F146 4.67 4.91 16.50"}}, {"sort": "the reaction of a pose as DFT relaxed it", "equation": "MoOF₄ → its products* (Mo–F parted)", "outcome": "A pose that the learned potential had reached from the gas, with springs keeping the precursor whole, reacted as DFT relaxed it. No barrier before that pose was searched for.", "values": [{"quantity": "reaction energy with all the products on the surface, from the layer and the gas apart", "eV": {"r²SCAN+rVV10": -4.3, "optB88-vdW": -3.87, "rev-vdW-DF2": -3.71}, "agreement": "The slab's 3 methods with dispersion agree on the sign, and span 0.59 eV, or 14% of r²SCAN+rVV10's value."}], "states": [{"state": "the products on the surface", "energy_eV": -4.3, "height_of_its_Mo_above_the_undisturbed_layer's_highest_heavy_atom_Å": -2.6, "bonded_neighbours_Å": {"Mo141": "F145 1.90, F144 1.92, F143 2.01, F146 2.38, O142 2.13, Mo80 2.61, Mo70 2.74, Mo74 2.87"}, "bader_charges_e": {"Mo141": 1.62}, "work_function_eV": 3.21, "dipole_e_Å": 1.39}]}], "not_searched": ["No further reaction was searched, since in the learned potential the precursor reacts freely with the face itself."], "note_on_the_rates": "The bound precursor hardly leaves at these temperatures, so its metal is taken up however slowly it then reacts.", "rates": {"celsius": [250, 400, 550], "gas_pressure_Pa": 10, "log10_collisions_with_a_site_per_second": [4.2, 4.2, 4.1], "the_whole_molecule": {"vibrations": "estimated", "entropy_of_adsorption_J_per_mol_K_at_400_C_and_1_bar": -177, "desorption": {"log10_prefactor_per_second_at_400_C": 17.2, "arrhenius_activation_energy_eV_at_400_C": {"r²SCAN+rVV10": 4.43, "rev-vdW-DF2": 3.77, "optB88-vdW": 3.94}, "log10_rate_constant_per_second": {"r²SCAN+rVV10": [-25.5, -16.0, -9.9], "rev-vdW-DF2": [-19.2, -11.0, -5.9], "optB88-vdW": [-20.8, -12.3, -7.0], "spread": [6.3, 5.0, 4.0]}}, "log10_share_of_sites_taken_if_it_did_not_react": {"r²SCAN+rVV10": [0.0, 0.0, 0.0], "rev-vdW-DF2": [0.0, 0.0, 0.0], "optB88-vdW": [0.0, 0.0, 0.0], "spread": [0.0, 0.0, 0.0]}}, "reactions": [{"equation": "MoOF₄ → MoOF₃* + F*", "note": "By r²SCAN+rVV10 at 250 °C its product mostly falls back, so its rate rests on the assumed further step, and would be higher if that is quicker, as when its parts move apart on the metal or one of them desorbs.", "vibrations": "from the clean face and estimated", "over_its_transition_state_from_the_bound_molecule": {"log10_prefactor_per_second_at_400_C": 13.2, "arrhenius_activation_energy_eV_at_400_C": {"r²SCAN+rVV10": 0.22, "rev-vdW-DF2": 0.13, "optB88-vdW": 0.14}, "log10_rate_constant_per_second": {"r²SCAN+rVV10": [11.1, 11.6, 11.9], "rev-vdW-DF2": [12.0, 12.3, 12.4], "optB88-vdW": [12.0, 12.2, 12.4], "spread": [0.9, 0.7, 0.5]}}, "log10_reverse_rate_constant_per_second": {"r²SCAN+rVV10": [9.5, 10.3, 10.9], "rev-vdW-DF2": [9.4, 10.3, 10.8], "optB88-vdW": [9.2, 10.1, 10.6], "spread": [0.3, 0.2, 0.3]}, "log10_rate_of_first_reaching_its_product_per_site_per_second": {"r²SCAN+rVV10": [4.2, 4.2, 4.1], "rev-vdW-DF2": [4.2, 4.2, 4.1], "optB88-vdW": [4.2, 4.2, 4.1], "spread": [0.0, 0.0, 0.0]}, "log10_rate_per_site_per_second_if_it_were_the_only_reaction": {"r²SCAN+rVV10": [1.6, 1.3, 1.0], "rev-vdW-DF2": [2.6, 2.0, 1.6], "optB88-vdW": [2.8, 2.2, 1.8], "spread": [1.2, 0.9, 0.8]}}, {"equation": "MoOF₄ → its products* (Mo–F parted)", "note": "No barrier was found on the path to its product. By r²SCAN+rVV10 at 250 °C its product mostly falls back, so its rate rests on the assumed further step, and would be higher if that is quicker.", "vibrations": "estimated", "log10_rate_per_site_per_second_if_it_were_the_only_reaction": {"r²SCAN+rVV10": [-2.4, -1.8, -1.5], "rev-vdW-DF2": [-1.7, -1.3, -1.1], "optB88-vdW": [-1.8, -1.4, -1.1], "spread": [0.7, 0.5, 0.4]}}]}}, "run_times": ["annealing of the layer with the learned potential PET-MAD and D3(BJ), 2 runs (140 to 166 atoms): 436 to 568 s each on 16 vCPUs (AMD EPYC).", "search for the precursor's poses on the layer with the learned potential PET-MAD and D3(BJ), 2 runs (146 to 172 atoms): 710 to 713 s each on 16 vCPUs (AMD EPYC).", "search for the precursor's reaction in the layer with the learned potential PET-MAD and D3(BJ), 2 runs (146 to 172 atoms): 2,809 to 4,290 s each on 16 vCPUs (AMD EPYC).", "r²SCAN+rVV10 relaxation of a molecule in the DFT code, with the learned potential PET-MAD choosing the steps (6 atoms): 30 s on 8 vCPUs (AMD EPYC).", "r²SCAN+rVV10 single point of a molecule in the DFT code, with a search for lower electronic states (6 atoms): 47 s on 8 vCPUs (AMD EPYC).", "r²SCAN+rVV10 relaxation, with the learned potential PET-MAD choosing the steps, 11 runs (140 to 172 atoms): 80 to 1,967 s each on 16 vCPUs (AMD EPYC, Intel Xeon).", "anneals by molecular dynamics, and relaxations with a learned potential, and not DFT, 5 runs (146 to 172 atoms): 109 to 222 s each on one shared H100.", "r²SCAN+rVV10 single point, with a search for lower electronic states, 8 runs (140 to 172 atoms): 1,389 to 4,386 s each on 16 vCPUs (AMD EPYC, Intel Xeon).", "r²SCAN+rVV10 relaxation, with the learned potential PET-MAD choosing the steps, 2 runs (146 to 172 atoms): 575 to 713 s each on 32 vCPUs (AMD EPYC).", "r²SCAN+rVV10 single point, with a search for lower electronic states, 4 runs (146 to 172 atoms): 449 to 871 s each on 32 vCPUs (AMD EPYC, Intel Xeon).", "r²SCAN+rVV10 search for a saddle in the DFT code, with the learned potential PET-MAD choosing the steps, 3 runs (146 to 172 atoms): 474 to 1,549 s each on 16 vCPUs (AMD EPYC, Intel Xeon).", "r²SCAN+rVV10 search for a saddle in the DFT code, with the learned potential PET-MAD choosing the steps (172 atoms): 1,207 s on 32 vCPUs (Intel Xeon).", "a run of the DFT code that needed more memory (172 atoms): 1,630 s on 16 vCPUs (AMD EPYC).", "rev-vdW-DF2 single point, with a search for lower electronic states, 6 runs (140 to 172 atoms): 563 to 1,866 s each on 16 vCPUs (AMD EPYC, Intel Xeon).", "optB88-vdW single point, with a search for lower electronic states, 6 runs (140 to 172 atoms): 470 to 2,198 s each on 16 vCPUs (AMD EPYC, Intel Xeon).", "rev-vdW-DF2 single point of a molecule in the DFT code, with a search for lower electronic states (6 atoms): 29 s on 8 vCPUs (AMD EPYC).", "optB88-vdW single point of a molecule in the DFT code, with a search for lower electronic states (6 atoms): 25 s on 8 vCPUs (AMD EPYC).", "rev-vdW-DF2 single point, with a search for lower electronic states, 3 runs (146 to 172 atoms): 319 to 1,059 s each on 32 vCPUs (AMD EPYC, Intel Xeon).", "optB88-vdW single point, with a search for lower electronic states, 3 runs (146 to 172 atoms): 348 to 776 s each on 32 vCPUs (AMD EPYC, Intel Xeon)."]}